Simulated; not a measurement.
{"formula": "FrAs4O6Br", "space_group": "P6/mmm", "property": "relaxed structure and formation energy", "method": {"name": "r²SCAN+rVV10", "program": "dft", "known_error": "On layered crystals in our tests, it missed measured formation enthalpies by 0.08 eV per atom and volumes by 1.9% on average."}, "notes": ["A learned potential took the relaxation's first steps, and DFT finished it. No distortion of lower symmetry was looked for, except any that an order of spins or orbitals brings, so the crystal may be unstable against one.", "The values with spin–orbit coupling rest on a further run, with no atom moved. All the others leave it out.", "The hull is built from a list of measured and predicted phases of these elements, in the same method. Most of those were relaxed by a learned potential and then loosely by DFT, which in a few left the potential's cell as it was.", "Our list of phases has no other structure of this formula, so none was compared.", "Nearly all the compounds of Fr from which the hull is built are copies of like elements' compounds, so a missing competing phase is likelier than usual.", "Francium has no stable isotope, so this crystal is radioactive.", "The gap in r²SCAN+rVV10 is typically 20 to 30% too narrow, by our tests."], "values": {"formation_energy_eV_per_atom": -1.445, "energy_above_hull_meV_per_atom": 0, "band_gap_eV": 3.53, "gap_is_direct": false, "least_direct_gap_eV": 3.85, "density_g_per_cm3": 4.97, "volume_Å3_per_atom": 19.45, "magnetic_order": "none", "formation_energy_with_spin_orbit_eV_per_atom": -1.443, "band_gap_with_spin_orbit_eV": 3.5, "least_direct_gap_with_spin_orbit_eV": 3.83, "dimensions_of_bonding": 2, "is_polar": false, "nearest_neighbours_Å": {"As–O": 1.81, "Fr–O": 3.33, "As–Br": 3.56}, "neighbours": {"Fr": "12 O at 3.33 Å", "As": "3 O at 1.81 Å [AsO₃ trigonal pyramid]", "O": "2 As at 1.81 Å (115° apart) and 2 Fr at 3.33 Å", "Br": "12 As at 3.56 Å"}, "lowest_mixture_of_other_formulas": [{"formula": "As2O3", "space_group": "P2_1/c", "share_of_atoms": 0.833, "formation_energy_eV_per_atom": -1.299, "structure_is_from": "the Materials Project"}, {"formula": "FrBr", "space_group": "Pm-3m", "share_of_atoms": 0.167, "formation_energy_eV_per_atom": -1.992, "structure_is_by_analogy": true}], "energy_above_that_mixture_meV_per_atom": -31}, "structure": {"cell": {"a": 5.276, "c": 9.683}, "sites": [["Fr", "1a", 0, 0, 0], ["As", "4h", "1/3", "2/3", 0.3097], ["O", "6i", 0.5, 0, 0.2093], ["Br", "1b", 0, 0, 0.5]], "relaxed_in": "r²SCAN+rVV10", "before_relaxation": {"source": "a guess, made by putting other elements into another crystal's structure, with its cell estimated from like compounds, by learned potentials and a fit to DFT's volumes", "space_group": "P6/mmm", "cell": {"a": 5.331, "c": 9.768}, "sites": [["Fr", "1a", 0, 0, 0], ["As", "4h", "1/3", "2/3", 0.3022], ["O", "6i", 0.5, 0, 0.2024], ["Br", "1b", 0, 0, 0.5]]}}, "notes_on_the_results": {"notes": ["Through its 3 O, As shares corners with 3 As (As–O–As 115°). That count leaves out Fr and Br.", "The strongest bonds, judged by their lengths, form layers and single Br atoms, and the shortest contact between those is As–Br at 3.56 Å.", "The formation energy is relative to bcc Fr (a calculated form, as the solid has never been made), grey As, O₂ molecules and solid Br₂.", "The relaxed crystal is itself among the listed phases, one built by analogy with a form of CsAs₄O₆Br.", "No moments survive from a start with parallel spins.", "The band gap is indirect, from M to Γ. The least direct gap lies at Γ."]}, "run_times": {"relaxation_and_ground_state": ["The learned potential PET-MAD, first guess at the structure, which DFT may not use (12 atoms): 10 s on 4 vCPUs (AMD EPYC).", "r²SCAN+rVV10 single point, 2 runs (12 atoms): 23 s (32 k-points) and 53 s (75 k-points, spin-polarised) on 4 vCPUs (Intel Xeon).", "r²SCAN+rVV10 relaxation (12 atoms, 75 k-points, 7 steps): 2.6 min on 4 vCPUs (Intel Xeon).", "r²SCAN+rVV10 relaxation (12 atoms, 196 k-points, 2 steps): 15 s on 16 vCPUs (Intel Xeon).", "r²SCAN+rVV10 single point with band energies (12 atoms, 75 k-points, bands at 49 k-points): 6 s on 16 vCPUs (AMD EPYC).", "r²SCAN+rVV10 single point with band energies (12 atoms, 75 k-points, bands at 8 k-points): 26 s on 4 vCPUs (Intel Xeon).", "r²SCAN+rVV10+SOC single point with band energies (12 atoms, 32 k-points, bands at 10 k-points): 59 s on 16 vCPUs (Intel Xeon).", "Together these used 39 vCPU-minutes."]}}